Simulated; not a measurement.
{"formula": "LaMgON", "space_group": "Pca2_1", "property": "Pockels effect", "method": {"name": "r²SCAN perturbation theory for χ⁽²⁾, the Raman tensors, the Born charges and the vibrations at Γ, in a clamped cell at 0 K and at low optical frequency", "program": "The DFT code, with our own scripts for combining those by Veithen, Gonze and Ghosez's formula", "known_error": "In our tests on ten bulk crystals with gaps over 1.5 eV in r²SCAN, a main entry was typically 16% from the measured one and 0.6 to 1.3 times it, but three or four times off against films of AlN and GaN, and other entries were rougher."}, "notes": ["r is in Voigt's notation, with x, y and z along a, b and c. Symmetry gives the entries that aren't listed, and all change sign in the inverted crystal.", "Each largest value is over all polarisations of the light and directions of the field. The field's sense, which isn't given, is the one that makes r positive, and its parts' signs follow that.", "A field E changes the refractive index n by −n³rE/2.", "A direction in square brackets is a lattice vector's.", "The remaining notes are on the crystal's structure and ground state.", "The gap in r²SCAN is typically 20 to 30% too narrow, by our tests."], "structure": {"cell": {"a": 5.748, "b": 8.114, "c": 5.39}, "sites": [["La", "4a", 0.0286, 0.1527, 0], ["Mg", "4a", 0.0659, 0.6023, 0.0156], ["O", "4a", 0.1163, 0.5799, 0.3775], ["N", "4a", 0.0457, 0.1484, 0.473]], "relaxed_in": "r²SCAN", "starting_structure": "a calculated one from the Open Quantum Materials Database"}, "values": {"largest_r_pm_per_V": 4.56, "largest_n3r_pm_per_V": 59.4, "largest_n3r_over_the_permittivity_along_the_field_pm_per_V": 2.39, "of_the_largest_r": {"light_polarised": "along [101]", "field": "at θ = 44° from z and φ = 0° from x", "electrons_part_pm_per_V": 0.94, "ions_part_pm_per_V": 3.61, "clamped_permittivity_along_the_field": 26.0, "vibrations_that_give_most": [{"frequency_cm-1": 225, "part_pm_per_V": 1.39, "kinetic_energy": "72% on N and 12% on O"}, {"frequency_cm-1": 141, "part_pm_per_V": 1.21, "kinetic_energy": "41% on La, 29% on Mg and 21% on O"}, {"frequency_cm-1": 291, "part_pm_per_V": 0.59, "kinetic_energy": "65% on N, 17% on Mg and 16% on O"}]}, "of_the_largest_n3r_over_the_permittivity": {"light_polarised": "along [101]", "field": "at θ = 60° from z and φ = 0° from x", "refractive_index": 2.354, "r_pm_per_V": 4.39, "electrons_part_pm_per_V": 0.85, "ions_part_pm_per_V": 3.54, "clamped_permittivity_along_the_field": 24.0, "vibrations_that_give_most": [{"frequency_cm-1": 225, "part_pm_per_V": 1.72, "kinetic_energy": "72% on N and 12% on O"}, {"frequency_cm-1": 141, "part_pm_per_V": 0.85, "kinetic_energy": "41% on La, 29% on Mg and 21% on O"}]}, "r_pm_per_V": {"r13": 3.5, "r51": 3.19, "r33": 2.99, "r23": 2.52, "r42": 0.38}, "electrons_parts_pm_per_V": {"r13": 0.49, "r51": 0.5, "r33": 1.2, "r23": 0.03, "r42": 0.02}, "ions_parts_pm_per_V": {"r13": 3.0, "r51": 2.68, "r33": 1.79, "r23": 2.5, "r42": 0.35}, "refractive_indices_for_light_polarised": {"along a": 2.366, "along b": 2.166, "along c": 2.34}}, "ground_state": {"method": "r²SCAN", "program": "dft", "energy_above_hull_meV_per_atom": 87, "magnetic_order": "none"}, "notes_on_the_results": {"notes": ["The electrons' response keeps r²SCAN's own gap, which is about 1.8 eV on its k-mesh, though a mesh can miss the band edges. The cell is clamped, as above its acoustic resonances, so the part that a piezoelectric strain adds is left out.", "The product n³r is largest for about the same light and field as r."]}, "run_times": {"this_property": ["r²SCAN DFPT Raman tensors and χ⁽²⁾ with their ground state (16 atoms, 60 k-points, 144-point k-mesh for the density and further k-points of its own for the field's response): 5.6 min on 16 vCPUs (Intel Xeon).", "r²SCAN DFPT Γ-point phonons, permittivity and Born charges with their ground state (16 atoms, 72 k-points, further k-points of its own for the field's response): 1.7 min on 16 vCPUs (Intel Xeon).", "Together these used 2.0 vCPU-hours."]}}